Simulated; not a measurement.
{"formula": "C24H31KN4O16", "space_group": "P-1", "property": "point defect", "of": {"defect": "H vacancy", "site": ["H", "1b", 0, 0, 0.5]}, "method": {"name": "r²SCAN+rVV10 supercell at one k-point, searched from several starting structures in PBEsol, corrected for its size, and set against HSE06's band edges", "program": "VASP 6.6.1, with our DFT code for the band edges and the permittivity, and pydefect 0.10.1 for the correction"}, "notes": ["The remaining notes are on the crystal's structure and ground state.", "The gap in r²SCAN+rVV10 is typically 20 to 30% too narrow, by our tests."], "caution": "Some of these results are doubtful; see the notes after them.", "values": {"stable_charges": null, "transition_levels": null, "formation_energy_with_fermi_level_at_valence_band_top_eV": null, "formation_energy_with_fermi_level_in_mid_gap_eV": null}, "structure": {"cell": {"a": 7.216, "b": 10.307, "c": 10.088, "alpha": 82.68, "beta": 71.61, "gamma": 85.05}, "sites": [["K", "1a", 0, 0, 0], ["C", "2i", 0.0394, 0.2919, 0.6156], ["C", "2i", 0.052, 0.1875, 0.5319], ["C", "2i", 0.1436, 0.722, 0.8007], ["C", "2i", 0.1476, 0.4021, 0.5646], ["C", "2i", 0.1648, 0.3141, 0.0311], ["C", "2i", 0.1796, 0.2053, 0.3915], ["C", "2i", 0.2612, 0.8274, 0.7008], ["C", "2i", 0.2767, 0.41, 0.4299], ["C", "2i", 0.2921, 0.312, 0.3424], ["C", "2i", 0.3527, 0.2433, 0.9579], ["C", "2i", 0.4227, 0.0187, 0.691], ["C", "2i", 0.4827, 0.1041, 0.7785], ["O", "2i", 0.0361, 0.2198, 0.1201], ["O", "2i", 0.0473, 0.9159, 0.4215], ["O", "2i", 0.1266, 0.8197, 0.1732], ["O", "2i", 0.1483, 0.6078, 0.1922], ["O", "2i", 0.311, 0.1606, 0.8695], ["O", "2i", 0.3279, 0.9091, 0.7782], ["O", "2i", 0.3628, 0.6147, 0.4489], ["O", "2i", 0.4595, 0.4883, 0.7265], ["N", "2i", 0.0869, 0.7127, 0.2408], ["N", "2i", 0.4006, 0.5188, 0.3809], ["H", "1b", 0, 0, 0.5], ["H", "2i", 0.0994, 0.3666, 0.9536], ["H", "2i", 0.1161, 0.6487, 0.74], ["H", "2i", 0.1365, 0.4779, 0.6317], ["H", "2i", 0.1919, 0.3865, 0.093], ["H", "2i", 0.1861, 0.1311, 0.323], ["H", "2i", 0.1699, 0.8862, 0.6445], ["H", "2i", 0.2233, 0.6727, 0.8709], ["H", "2i", 0.3228, 0.0751, 0.64], ["H", "2i", 0.3931, 0.3217, 0.2369], ["H", "2i", 0.3852, 0.7831, 0.6228], ["H", "2i", 0.4142, 0.1844, 0.0345], ["H", "2i", 0.4593, 0.3145, 0.8956], ["H", "2i", 0.4269, 0.819, 0.2907], ["H", "2i", 0.4301, 0.9533, 0.1607], ["H", "2i", 0.4476, 0.0137, 0.3914]], "relaxed_in": "r²SCAN+rVV10", "starting_structure": "a measured one from the Crystallography Open Database"}, "ground_state": {"method": "r²SCAN+rVV10", "program": "our DFT code", "energy_above_hull_meV_per_atom": 407, "magnetic_order": "none"}, "notes_on_the_results": {"notes": ["By its imaginary polar vibration the perfect crystal would distort at 0 K, and these numbers are for the undistorted form.", "Charges from +3 to −1 were calculated, in a supercell of 152 atoms whose images lie 10.4 Å apart. There, at one mean-value k-point, away from Γ, VASP relaxed 17 defect structures with PBEsol, and then, with r²SCAN+rVV10, the best at each charge that the defect held. A relaxation stops, often at its first step in the second functional, once it is predicted to gain under 4 meV more in the first or 8 meV in the second, and that gain is counted. One that runs out of steps may have up to 50 meV left. The size correction (after Kumagai and Oba) uses a static permittivity taken as 3 to over 200 by axis. In our DFT code's perturbation theory with r²SCAN a polar vibration is imaginary, at 588i cm⁻¹, so the crystal has no static permittivity of its own, and that vibration is taken as real and very soft. Of two sites it is on the one that is lowest at a charge of +1, by 0.63 eV in PBEsol. Its other charges were started only there, and on another site its levels may differ. Of the 16 sites that H has, only three were calculated.", "In our DFT code's perturbation theory with r²SCAN a polar vibration at Γ is imaginary, at 588i cm⁻¹, so the crystal would distort, unless zero-point motion or heat holds it. The numbers below are for its undistorted form, and may include some of that distortion's gain. Any correction for the cell's size uses a stand-in for its permittivity. So they are printed only as calculated, and, whatever is said below, none counts as a value.", "The band edges are HSE06's, by our DFT code, 3.3 eV apart. Aligned by the mean electrostatic potential, HSE06's valence-band top lies 0.40 eV below r²SCAN+rVV10's, and its conduction-band bottom 0.46 eV above r²SCAN+rVV10's, whose gap is 2.40 eV with the supercell's settings. Unless it is said below, a deep level stays put while those edges move, so its depth changes by that edge's shift.", "As the Fermi level rises through the gap, the defect's charge goes from 0 to −1. (0/−1) lies 1.41 eV above the valence-band top and 1.84 eV below the conduction-band bottom: its hole traps itself on a pair of O that were 2.68 Å apart. That comes from the closed shell's own orbital, counted from the band edge, which avoids the self-interaction that spreads such a carrier. This level moves with that edge, so HSE06's shift is no part of its depth. No positive state was found to be stable in the gap (but no starting structure put a second hole into the first one's distortion).", "At a charge of −1, its 2 nearest O (at first 1.20 Å away) move about 0.75 Å outwards. At a charge of 0 the defect has the trapped hole. It is shared by two O, which close from 2.68 to 2.19 Å and hold 61% and 26% of its orbital.", "At a charge of +1 it can rearrange, but the best such structure that was found misses being stable by 0.55 eV where it comes nearest: its 2 nearest O (at first 1.20 Å away) move about 0.45 Å inwards, and two O have formed a bond of 1.49 Å.", "Formation energy: 1.12 eV with the Fermi level in mid-gap (1.33 eV at the valence-band top and −0.51 eV at the conduction-band bottom), with a chemical potential, counted from the element at 0 K, of −0.41 eV for H, in equilibrium with elemental C, solid H₂O from the Materials Project, solid (NH₄)₂CO₃·H₂O from OQMD and solid (NH₄)₄(CO₃)(HCO₃)₂·H₂O from the Materials Project. By these energies the crystal can't form from H₂, N₂ and O₂ at 1000 K and 1 bar (−0.71 eV for H, −1.03 eV for N and −1.10 eV for O), so, of the growths that its competing phases allow, the one that needs the least of those gases is taken, whether or not it is the best. Under the conditions that favour it least, it costs 0.01 eV more. Where the energy is below zero, the defect would form until it had moved the Fermi level. These energies put the crystal 407 meV per atom above its competing phases of other formulas, so it is taken as level with them, which narrows the chemical potentials' range or fixes them.", "At a charge of 0 the defect can capture an electron from the conduction-band bottom, which frees 1.84 eV. The atoms then move, by 5.3 amu^½ Å in mass-weighted distance, and give 1.26 eV to phonons, so the emission peaks at 0.58 eV. Of that relaxation, 0.40 eV is the correction for the cell's size, mostly for the ions' polarisation beyond it. The motion and its forces are only those within the cell. By the forces that set off that motion, the phonons' mean energy is 87 meV, and so the Huang–Rhys factor is 15. That makes the band 0.78 eV wide at half its height in the cold, and 0.80 eV at 300 K. The two states' parabolas cross 0.07 eV up, which is the classical barrier to capture without light. Any error in HSE06's gap passes into these energies.", "At a charge of −1 at least one starting structure didn't settle, or rearranged the whole cell, and is left out. It didn't settle on every site, so a lower one may have been missed.", "The remaining notes are on the crystal's structure and ground state.", "Its volume ends 8% smaller than in the measured structure from which it began. The calculation leaves out thermal and zero-point expansion."], "on_the_method": {"known_error": "This sort of defect wasn't checked systematically, but donors' levels deeper than 0.1 eV were 0.4 eV from measured ones on average, and anion vacancies' 0.6 eV; formation energies were 0.5 eV off for Schottky and Frenkel pairs, nearly all in halides, and a like calculation of neutral oxygen vacancies was 0.8 eV off."}}, "run_times": {"this_property": ["Our DFT code, r²SCAN single point, 2 runs (76 atoms): 11 s (18 k-points) and 28 s (60 k-points) on 16 vCPUs (AMD EPYC).", "Our DFT code, r²SCAN single point with band energies, 4 runs (76 atoms): from 14 s (18 k-points, bands at 15 k-points) to 35 s (18 k-points, bands at 62 k-points) on 16 vCPUs, summing to 1.7 min.", "Our DFT code, HSE06 single point (76 atoms, 18 k-points): 6.0 min on 32 vCPUs (Intel Xeon).", "Our DFT code, r²SCAN DFPT Γ-point phonons, permittivity and Born charges with their ground state (76 atoms, 30 k-points, further k-points of its own for the field's response): 15 min on 16 vCPUs (Intel Xeon).", "pydefect, finite-size charge corrections, 37 runs: 2 to 18 s each on 4 vCPUs, summing to 4.2 min.", "Its runs, timed or not, include those on the perfect crystal, and any on an element, but not those behind its hull of competing phases."]}}